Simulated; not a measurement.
{"step": "CHCHC(CHC)CHC* → CCHC(CHC)CHC* + H*", "face": "Ni(111)", "about": "Part of a network of reactions for the thermal atomic layer deposition of Ni on itself. The slab was cut from the crystal at rev-vdW-DF2's lattice (a = 3.497 Å), and is 6.1 Å thick, with its lowest 50% of atoms held. It's a magnet in rev-vdW-DF2, with up to 0.7 μB on an atom, and the learned potentials that proposed its structures take no spin. In rev-vdW-DF2's tests of this slab with Cl, CO and an adatom, a finer k-mesh than the energies' moved an energy of adsorption by up to 0.01 eV (0.8%), a wider cell (where the site was the same) by 0.007 eV (0.4%), and more held layers by 0.01 eV (0.6%), where the percentages are of those energies' mean size. r²SCAN+rVV10 makes the clean slab a stronger magnet than rev-vdW-DF2 does (0.81 μB an atom against 0.65), and can stand apart on it: counted from CH₄ and H₂, it puts a C atom 0.48 eV higher, against at most 0.13 on the pure metals without spin.", "method": "Plane-wave PAW DFT in our DFT code. rev-vdW-DF2 made the structures and vibrations, from starts that learned potentials proposed, and r²SCAN+rVV10, optB88-vdW and RPBE are single points on those structures. optB88-vdW is close kin to rev-vdW-DF2, so their agreement shows little, and RPBE has no dispersion, so it binds large fragments too weakly. A star marks what is adsorbed. Each fragment is alone in its cell on a clean face, where a film that grows is crowded and rough. Energies are electronic, with no zero-point energy unless they say so. The slab is Ni64, with its lowest 32 atoms held, in a cell of 0.85 nm² by 22.5 Å, with a dipole correction. Its k-mesh is 2×2 shifted for structures and 3×3 shifted for energies, which are extrapolated from a Gaussian smearing of 0.2 eV. Each energy had a search for lower electronic states. rev-vdW-DF2's also tested for a magnet, and the other methods have spin only where it found one. Wavenumbers are with the slab held still, so by the reduced mass the stretch of a bond to one of its atoms is too low, by up to about half where that atom is much the lighter. Reactants and products are each at their lowest found, and apart, from runs that aren't among those timed here. Atoms count as bonded within 1.22 times the sum of their covalent radii plus 0.1 Å, and hollows of different stacking aren't told apart.", "search": "The learned potential PET-MAD began 18 scans and 40 guesses with the bonds half made, and refined the lowest, which it also tried at 24 other places. Another learned potential climbed from 32 copies of the lowest tops. DFT tried 3 of the lowest paths, and a lower one may exist. Moves between sites and conformers are taken to be faster than the step. One calculator jumped between all these structures, which is the likely cause of any warning on its trajectory's energy.", "known_errors": ["Against 15 barriers of small molecules on Ru, Rh, Ir and NiAl, derived from measurements (three are those of functionals that match molecular beams, one of them RPBE), the mean absolute error was 0.41 eV (46% of the mean size) in rev-vdW-DF2, 0.50 (55%) in r²SCAN+rVV10, 0.35 (39%) in optB88-vdW and 0.16 (18%) in RPBE. On average rev-vdW-DF2 put the 7 from the gas 0.56 eV (77%) too low, the 5 splittings on the surface 0.29 eV (31%) too low and the 3 recombinations 0.28 eV (22%) too high. In rev-vdW-DF2, 29 differences between them of over 0.2 eV (0.87 on average) were 58% off, and 86% had the right sign. So rev-vdW-DF2 missed our pass mark (0.2 eV and 25%, with differences under 50% off and 85% right in sign). RPBE met it. Trends between faces are barely tested. No measured case had a halogen, a precursor or a large ligand, or was on Mo or a silicide.", "A random 162 steps were searched again on PET-MAD alone, about three times as hard and from another seed. In rev-vdW-DF2 its top was over 0.1 eV lower (about 14% of a typical barrier) in 24, and that much higher in 11. Only 10 of the lower ones were converged saddles that lead to the products, and those were at most 0.5 eV lower.", "As a test of the program alone, VASP made r²SCAN+rVV10 single points on the same structures for 1099 steps of smaller fragments without spin. Its barriers differed from our DFT code's by a mean 0.004 eV (0.6% of their mean size), and by at most 0.03."], "outcome": "The top is a saddle that was converged on DFT's forces, with a negative curvature along its mode. DFT relaxations from its two sides gave the structures before and after it. Those could stop at 0.05 eV/Å, so either may be a shelf and no true minimum.", "top_above_the_reactants_eV": {"rev-vdW-DF2": 0.6, "r²SCAN+rVV10": 0.6, "optB88-vdW": 0.64, "RPBE": 0.65, "range": "0.05 eV, 8% of their mean size (0.04 eV without RPBE)"}, "reaction_energy_eV": {"rev-vdW-DF2": -0.01, "r²SCAN+rVV10": 0.12, "optB88-vdW": 0.02, "RPBE": 0.06, "range": "0.13 eV, of values near zero (0.13 eV without RPBE)", "signs": "too near zero to tell"}, "rates": {"about": "By transition-state theory, at kT/h over the highest in free energy of the top and the two sides, with no tunnelling, diffusion or count of equivalent paths. Where two fragments meet, a constant is per site, and is to be multiplied by both coverages. The adsorbate's atoms vibrate harmonically on a rigid slab, with imaginary modes and those under 50 cm⁻¹ raised to that, which understates the entropy of what is loosely bound.", "°C": [200, 300, 400], "forward": {"rev-vdW-DF2_zero_point_change_to_the_top_eV": -0.12, "rev-vdW-DF2_prefactor_over_the_top_at_300_°C_per_s": "1.0e+13", "log10_rate_constant_per_s": {"rev-vdW-DF2": [7.9, 8.8, 9.5], "r²SCAN+rVV10": [7.8, 8.8, 9.5], "optB88-vdW": [7.4, 8.5, 9.2], "RPBE": [7.3, 8.3, 9.1], "range": [0.6, 0.5, 0.4], "range_without_RPBE": [0.5, 0.3, 0.3]}}, "backward": {"rev-vdW-DF2_zero_point_change_to_the_top_eV": -0.03, "rev-vdW-DF2_prefactor_over_the_top_at_300_°C_per_s": "1.4e+13", "log10_rate_constant_per_s": {"rev-vdW-DF2": [7.0, 8.1, 8.9], "r²SCAN+rVV10": [8.2, 9.1, 9.8], "optB88-vdW": [6.8, 7.9, 8.8], "RPBE": [7.1, 8.2, 9.0], "range": [1.4, 1.2, 1.0], "range_without_RPBE": [1.4, 1.2, 1.0]}}}, "in_rev-vdW-DF2": {"apart": {"CHCHC(CHC)CHC*": "C to 3 Ni (×3); C to 1 Ni (×4)", "CCHC(CHC)CHC*": "C to 3 Ni (×3); C to 1 Ni (×3)", "H*": "H to 3 Ni"}, "along_the_path": {"before": {"eV_against_the_top_on_the_structures_mesh": -0.53, "parting_C10–H11_Å": 1.12, "bonded": "C to 3 Ni (×3); C to 1 Ni (×4)"}, "top": {"eV_against_the_top_on_the_structures_mesh": 0.0, "parting_C10–H11_Å": 1.72, "bonded": "C to 3 Ni (×3); C to 1 Ni (×3); H to 1 Ni"}, "after": {"eV_against_the_top_on_the_structures_mesh": -0.55, "parting_C10–H11_Å": 2.84, "bonded": "C to 3 Ni (×3); C to 1 Ni (×3); H to 3 Ni"}}, "at_the_top": {"bonds_to_the_slab_Å": {"C1–Ni(s)": [1.85, 1.87, 1.91], "C2–Ni(s)": [2.1], "C5–Ni(s)": [2.04], "C7–Ni(s)": [1.85, 1.86, 1.91], "C8–Ni(s)": [2.02], "C10–Ni(s)": [1.82, 1.87, 1.95], "H11–Ni(s)": [1.49]}, "own_bonds_Å": {"C1–C2": 1.42, "C2–C4": 1.48, "C4–C5": 1.47, "C5–C7": 1.42, "C4–C8": 1.44, "C8–C10": 1.41}, "bader_charge_e": -1.34, "bader_charges_e": {"C1": -0.43, "C2": -0.08, "C4": -0.04, "C5": -0.09, "C7": -0.41, "C8": -0.07, "C10": -0.38}, "work_function_eV": {"clean": 5.33, "with_it": 4.61}, "d_band_centre_of_the_bonded_atoms_when_clean_eV": -1.46, "moment_of_the_cell_μB": {"clean": 41.45, "with_it": 37.95}, "largest_move_of_a_slab_atom_Å": 0.25, "wavenumbers_cm-1": "774i 201 248 298 307 345 406 431 437 458 497 520 528 536 608 612 707 748 772 801 868 1091 1143 1147 1185 1243 1273 1308 1361 1864 3021 3023 3040", "structure_Å": "C1 0.00 0.00 1.29; C2 -0.95 0.69 2.08; H3 -1.67 0.15 2.70; C4 -1.02 2.17 2.05; C5 -2.33 2.84 2.00; H6 -3.15 2.38 2.56; C7 -2.49 4.06 1.30; C8 0.18 2.96 2.00; H9 1.08 2.58 2.48; C10 0.16 4.17 1.27; H11 1.70 4.90 1.53; Ni(s) 0.03 -1.53 0.20; Ni(s) -1.31 0.57 0.02; Ni(s) 1.28 0.58 0.09; Ni(s) -2.55 2.68 -0.03; Ni(s) -3.71 4.90 0.18; Ni(s) -1.22 4.91 0.24; Ni(s) 0.05 2.69 0.00; Ni(s) 1.31 4.94 0.09"}}, "run_times": ["a search for a fragment's poses with the learned potential PET-MAD (75 atoms): 812 s on 16 vCPUs (Intel Xeon).", "a search for a step's saddles with the learned potential PET-MAD (75 atoms): 578 s on 16 vCPUs (AMD EPYC).", "rev-vdW-DF2 search for a saddle and its ends in our DFT code, with the learned potential PET-MAD choosing the steps (75 atoms): 1,976 s on 16 vCPUs (Intel Xeon).", "rev-vdW-DF2 relaxation of a slab in our DFT code (64 atoms): 78 s on 16 vCPUs (AMD EPYC).", "rev-vdW-DF2 single point on a slab in our DFT code, with a search for lower electronic states, 3 runs (64 to 75 atoms): 145 to 198 s each on 16 vCPUs (AMD EPYC, Intel Xeon).", "r²SCAN+rVV10 single point on a slab in our DFT code, with a search for lower electronic states, 2 runs (64 to 75 atoms): 406 to 550 s each on 16 vCPUs (AMD EPYC, Intel Xeon).", "optB88-vdW single point on a slab in our DFT code, with a search for lower electronic states, 2 runs (64 to 75 atoms): 137 to 158 s each on 16 vCPUs (AMD EPYC).", "RPBE single point on a slab in our DFT code, with a search for lower electronic states, 2 runs (64 to 75 atoms): 157 to 316 s each on 16 vCPUs (AMD EPYC, Intel Xeon).", "searches for saddles and their ends with a learned potential, and not DFT (75 atoms): 14 s on one shared H100.", "rev-vdW-DF2 force constants of an adsorbate by finite differences in our DFT code, 2 runs (75 atoms): 803 to 1,709 s each on 16 vCPUs (AMD EPYC, Intel Xeon)."]}